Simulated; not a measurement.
{"formula": "RbBiSn2Cl8", "space_group": "P-1", "property": "orbital make-up of the electronic states", "method": {"name": "r²SCAN+rVV10, with Löwdin's projections of the states", "program": "our DFT code", "known_error": "In our tests on 61 crystals, our DFT code and VASP agreed within 0.05 eV on a centre and 1 point on a share nine times in ten, but another choice of orbitals often changes a share by 10 to 60% of itself, and typically moves a centre by 0.1 eV, or by 0.3 for an early metal's d and 0.7 for a metal's p."}, "notes": ["Our DFT code projects the states on free atoms' orbitals, made orthogonal by Löwdin's method, and our own script averages over energy, so counts and shares are approximate.", "A shell's centre is the mean energy of the middle 80% of its filled states, over all its element's atoms, and its marks are the means around their 10% and 90% points. Its count includes its share of the bonds, so a formally empty shell has one too.", "Energies are from the valence-band top, and states are counted down to −17 eV. A shell may have gaps between its marks, so its centre is a mean and needn't be a level. Weight in a distant band can pull a mark far out, and the centre too.", "The shares of the highest filled and the lowest empty state are means over any states that are degenerate with them. Those within 0.3 eV can differ, since a flatter band nearby can outweigh that state.", "The rest of the states lies in shells that aren't named, such as most elements' outer s, or in no orbital, as between the atoms. Most metals' empty p shells aren't projected on, so their neighbours' counts and shares take in part of that weight.", "These states are calculated without spin–orbit coupling, which would split Bi 6p, Rb 4p and Sn 5p.", "The remaining notes are on the crystal's structure and ground state.", "Without spin–orbit coupling, the gap in r²SCAN+rVV10 of a compound of Pb, Bi or Po can be far wider than the real one, as it is in PbTe and Bi₂Te₃.", "With spin–orbit coupling a gap in r²SCAN+rVV10 is usually too narrow, so it needn't be nearer the real one than the gap without."], "caution": "The crystal's structure or ground state is in some doubt; see the notes after the results.", "structure": {"cell": {"a": 6.064, "b": 6.676, "c": 9.302, "alpha": 83.57, "beta": 86.81, "gamma": 90.15}, "sites": [["Rb", "1a", 0, 0, 0], ["Bi", "1b", 0, 0, 0.5], ["Sn", "2i", 0.5248, 0.508, 0.2455], ["Cl", "2i", 0.2348, 0.8368, 0.2885], ["Cl", "2i", 0.2557, 0.3447, 0.463], ["Cl", "2i", 0.2707, 0.865, 0.7146], ["Cl", "2i", 0.2492, 0.4, 0.0764]], "relaxed_in": "r²SCAN+rVV10", "starting_structure": "a calculated one from the Alexandria database"}, "values": {"filled_shells": {"Rb 4p": {"electrons_per_atom": 6.0, "centre_eV": -9.46, "lower_mark_eV": -9.5, "upper_mark_eV": -9.4}, "Bi 6s": {"electrons_per_atom": 2.0, "centre_eV": -9.62, "lower_mark_eV": -13.4, "upper_mark_eV": -2.5}, "Bi 6p": {"electrons_per_atom": 1.8, "centre_eV": null, "lower_mark_eV": null, "upper_mark_eV": -2.7}, "Sn 5s": {"electrons_per_atom": 1.9, "centre_eV": -4.34, "lower_mark_eV": -7.9, "upper_mark_eV": -0.3}, "Sn 5p": {"electrons_per_atom": 1.4, "centre_eV": null, "lower_mark_eV": null, "upper_mark_eV": -0.9}, "Cl 3p": {"electrons_per_atom": 5.5, "centre_eV": -2.27, "lower_mark_eV": -4.2, "upper_mark_eV": -1.1}}, "shares_within_0.3_eV_of_the_valence_band_top_percent": {"Cl 3p": 58, "Sn 5s": 28, "Sn 5p": 9, "Bi 6s": 2, "Bi 6p": 1, "the rest": 1}, "shares_within_0.3_eV_of_the_conduction_band_bottom_percent": {"Bi 6p": 41, "Sn 5p": 32, "Cl 3p": 12, "the rest": 13}, "shares_of_the_highest_filled_state_percent": {"Cl 3p": 60, "Sn 5s": 25, "Sn 5p": 9, "Bi 6s": 5, "the rest": 1}, "shares_of_the_lowest_empty_state_percent": {"Bi 6p": 45, "Sn 5p": 31, "Cl 3p": 11, "the rest": 12}}, "ground_state": {"method": "r²SCAN+rVV10", "program": "our DFT code", "energy_above_hull_meV_per_atom": 57, "magnetic_order": "none"}, "notes_on_the_results": {"notes": ["Part of Bi 6p lies far down, among the s bands, which pull its lower mark down to −14.7 eV, and can pull its centre too, which comes out at −5.24 eV, so neither is given as a value.", "Part of Sn 5p lies far down, among the s bands, which pull its lower mark down to −14.7 eV, and can pull its centre too, which comes out at −4.55 eV, so neither is given as a value.", "The highest energy at which Rb 4p holds most of the states is −9.34 eV, and the next band begins 2.75 eV above that.", "The remaining notes are on the crystal's structure and ground state.", "The crystal's relaxation moved far from the starting structure."]}, "run_times": {"this_property": ["Our DFT code, r²SCAN+rVV10 single point with density of states (12 atoms, 48 k-points, 486-point k-mesh for the density of states): 65 s on 16 vCPUs (Intel Xeon)."]}}